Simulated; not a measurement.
{"property": "binding energies and charge levels of a defect pair", "host": "zinc-blende GaAs", "formula": "GaAs", "space_group": "F-43m", "defect": "Cu on a site of Ga next to Si on a site of As", "symbol": "Cu_Ga–Si_As", "method": "The defects' values and the gaps are calculated by DFT, and not measured. The main ones are the hybrid HSE06's, with r²SCAN's beside them where those were obtained. The program is the DFT code (and for some runs version 0.2.0), a plane-wave PAW code, at 420 eV, with one mean-value k-point in each supercell. In every functional the cell is held at r²SCAN's lattice, and the host's sites and the distances between them are r²SCAN's. At each charge r²SCAN relaxed many starts in the small cell (sites, bonds made or broken, spins and random moves), and the best of those in the main cell. HSE06 then relaxed the best few at the charges that might be stable, with further starts where a carrier might settle on one atom. In the main cell the lowest states' energies add r²SCAN's change from that k-point to a 2×2×2 mesh. Charged cells have Kumagai and Oba's correction (Phys. Rev. B 89, 195205), by our own code, with the static permittivity. Band edges are the perfect crystal's in the same functional, a hybrid's from a coarse mesh plus r²SCAN's change to a fine one, and they aren't shifted to the measured gap. As a check of the size, r²SCAN's lowest structures were relaxed again in the large cell. There is no spin–orbit coupling, dispersion term or vibrational energy. Each run's spin is collinear and fixed. Open shells with no net spin were tried only on dangling bonds in a covalent crystal, or where some moments had turned over by themselves. Holes on separate anions were mostly tried only with parallel spins, so their net spin is undecided.", "known_error": "Against 60 measured levels of pairs, most of them in Si and none a deep one in an oxide, this method's HSE06 missed by 0.09 eV on average and by at most 0.42, so close levels or spins may be in the wrong order, and 14 of the 60 came out metastable or at or beyond a band's edge. Against 18 measured binding energies HSE06 missed by 0.21 eV on average and by at most 0.74, nearly always binding too strongly. Other functionals' values weren't checked against measurements. Levels in wide-gap oxides and nitrides are probably less sure, since they move with the share of exact exchange. The large cell moved about 95% of r²SCAN's levels and bindings by 0.09 eV or less, though it tends to move a layered host's further. Searching 61 defects again, with three times the random moves, found a lower state in HSE06 for 5 of them, by 0.2 to 0.5 eV, and at 7 of 183 stable charges.", "definitions": "The two parts are nearest neighbours of their kinds of site, and an interstitial lies beside its partner or on an atom beside it. A binding energy is the separate parts' energy less the pair's, so it's positive where they attract. At a fixed charge the parts share it in the cheapest way that their counted states allow, which may leave a hole (h⁺) or an electron (e⁻) to the crystal. At a given Fermi level each has its own stable charge, and electrons come and go at that level. A neutral defect is the lowest of its neutral state and its charged ones with their carriers given to the crystal, at the band's edge or self-trapped. Each charge has the lowest sites, shape and spin that were found for it, so a level may join states on unlike sites. Levels are thermodynamic. Stable charges, structures and unlabelled values are HSE06's. A level at or just beyond an edge is of a localised state, and may lie inside the real gap, above all where HSE06's is too narrow. Another functional's values are for the same charges, from its own valence band, and may lie outside its own gap. They're left out where no such state was obtained in it, or its lowest isn't counted. A state isn't counted if a carrier has over 30% of its weight spread on the far half of the atoms, so shallow, hydrogen-like levels are missing, and such a donor or acceptor shows as charged across the gap. Nor is one in which the host breaks down at an extreme charge, by joining its anions with more holes than the parts bring or by further atoms leaving their sites, though most that have a milder charge's shape do count, as do most pairs with v_O at +2. Such states weren't searched in full. A state's energy is its cell's less the perfect cell's, with its electrons exchanged at the valence band's top and no reservoir for its atoms. Its nearest atoms are in Å from its middle. An atom's moment is the spin in its share of the cell, which can be a neighbour's dangling bond's. A small v is a vacancy.", "notes_with_values_in_HSE06_unless_they_name_another_method": ["Some of these results are doubtful; see the notes after them."], "band_gap_eV": {"HSE06": 1.35, "r2SCAN": 0.96}, "binding_energies": {"at_fixed_charge": [{"reaction": "Cu_Ga(0) + Si_As(-1) → Cu_Ga–Si_As(-1)", "binding_eV": {"HSE06": 0.44, "r2SCAN": 0.24, "r2SCAN_in_the_large_cell": 0.23}}, {"reaction": "Cu_Ga(-1) + Si_As(-1) → Cu_Ga–Si_As(-2)", "binding_eV": {"HSE06": -0.1, "r2SCAN": -0.17, "r2SCAN_in_the_large_cell": -0.18}}, {"reaction": "Cu_Ga(-2) + Si_As(-1) → Cu_Ga–Si_As(-3)", "binding_eV": {"HSE06": -0.95, "r2SCAN": -0.86, "r2SCAN_in_the_large_cell": -0.86}}], "by_fermi_level_in_HSE06": [{"fermi_level": "the valence band's top", "reaction": "Cu_Ga(0) + Si_As(-1) → Cu_Ga–Si_As(-1)", "binding_eV": {"HSE06": 0.44}}, {"fermi_level": "mid-gap", "reaction": "Cu_Ga(-2) + Si_As(-1) → Cu_Ga–Si_As(-1) + 2 e⁻", "binding_eV": {"HSE06": -0.25}}, {"fermi_level": "the conduction band's bottom", "reaction": "Cu_Ga(-2) + Si_As(-1) → Cu_Ga–Si_As(-3)", "binding_eV": {"HSE06": -0.95}}], "between_neutral_defects_in_HSE06": {"binding_eV": {"HSE06": 0.44}, "with_their_carriers_in_the_crystal": ["Cu_Ga–Si_As(-1)", "Si_As(-1)"]}, "further_apart_in_r2SCAN": {"charge": -3, "about": "Some pairings beyond nearest neighbours, on the nearest pair's kinds of site, each relaxed once at its spin, with no search. A negative energy means that it's bound more strongly.", "pairings": [{"sites_apart_Å": 4.7, "energy_above_the_nearest_pair_eV": {"r2SCAN": -0.42}}]}}, "stable_charges_in_HSE06": [-1, -2, -3], "charge_transition_levels": [{"transition": "(-1/-2)", "above_valence_band_eV": {"HSE06": 0.72, "r2SCAN": 0.57, "r2SCAN_in_the_large_cell": 0.56}, "below_conduction_band_in_HSE06_eV": 0.63}, {"transition": "(-2/-3)", "above_valence_band_eV": {"HSE06": 1.34, "r2SCAN": 1.11, "r2SCAN_in_the_large_cell": 1.1}, "below_conduction_band_in_HSE06_eV": 0.01}], "parts_alone": {"Cu_Ga": {"stable_charges_in_HSE06": [0, -1, -2], "charge_transition_levels": [{"transition": "(0/-1)", "above_valence_band_eV": {"HSE06": 0.18, "r2SCAN": 0.16, "r2SCAN_in_the_large_cell": 0.14}, "below_conduction_band_in_HSE06_eV": 1.17}, {"transition": "(-1/-2)", "above_valence_band_eV": {"HSE06": 0.49, "r2SCAN": 0.42, "r2SCAN_in_the_large_cell": 0.42}, "below_conduction_band_in_HSE06_eV": 0.86}]}, "Si_As": {"stable_charges_in_HSE06": [-1], "charge_transition_levels": []}}, "states": [{"method": "HSE06", "charge": 0, "stable_for_fermi_levels_eV": null, "net_spin_μB": 3, "structure": "One Si lies on a 4-fold site of As, with 1 Cu at 2.34 Å and 3 Ga at 2.42 to 2.43 Å. One Cu lies on a 4-fold site of Ga, with 1 Si at 2.34 Å and 3 As at 2.39 to 2.40 Å. Those two atoms are 2.34 Å apart. Its largest moments, in μB, are 0.46 on Si, 0.41 on Cu, 0.24 on As, 0.19 on As and 0.18 on As.", "energy_eV": {"HSE06": 1384.328}, "of_which_Kumagai_Oba_correction_eV": 0}, {"method": "HSE06, with r²SCAN's change to the finer mesh in its energy", "charge": -1, "stable_for_fermi_levels_eV": [0.0, 0.72], "net_spin_μB": 0, "structure": "One Cu lies on a 4-fold site of Ga, with 3 As at 2.36 Å and 1 Si at 2.45 Å. One Si lies on a 4-fold site of As, with 3 Ga at 2.40 to 2.41 Å and 1 Cu at 2.45 Å. Those two atoms are 2.45 Å apart.", "energy_eV": {"HSE06": 1384.149}, "of_which_Kumagai_Oba_correction_eV": 0.118, "nearest_atoms": ["Cu -0.71 0.71 0.70", "Si 0.71 -0.71 -0.70", "As 0.83 1.98 1.95", "As -1.98 -0.83 1.96", "As -1.99 1.99 -0.82", "Ga 2.11 -2.11 0.67", "Ga 2.09 0.70 -2.09", "Ga -0.70 -2.09 -2.09"], "next_state_found": {"method": "HSE06, with r²SCAN's change to the finer mesh in its energy", "higher_by_eV": {"HSE06": 0.3}, "net_spin_μB": 2, "structure": "One Cu lies on a 4-fold site of Ga, with 1 Si at 2.36 Å and 3 As at 2.36 to 2.39 Å. One Si lies on a 4-fold site of As, with 1 Cu at 2.36 Å and 3 Ga at 2.38 to 2.41 Å. Those two atoms are 2.36 Å apart. Its largest moments, in μB, are 0.39 on Si, 0.33 on Cu, 0.17 on As and 0.17 on As."}}, {"method": "HSE06, with r²SCAN's change to the finer mesh in its energy", "charge": -2, "stable_for_fermi_levels_eV": [0.72, 1.34], "net_spin_μB": 1, "structure": "One Cu lies on a 4-fold site of Ga, with 1 Si at 2.37 Å and 3 As at 2.37 Å. One Si lies on a 4-fold site of As, with 1 Cu at 2.37 Å and 3 Ga at 2.38 to 2.39 Å. Those two atoms are 2.37 Å apart. Its largest moments, in μB, are 0.34 on Si and 0.22 on Cu.", "energy_eV": {"HSE06": 1384.866}, "of_which_Kumagai_Oba_correction_eV": 0.4, "nearest_atoms": ["Cu -0.68 0.68 0.68", "Si 0.68 -0.68 -0.68", "As 0.77 2.01 2.00", "As -2.01 -0.77 2.00", "As -2.01 2.01 -0.76", "Ga 2.09 -2.09 0.63", "Ga 2.09 0.64 -2.09", "Ga -0.64 -2.09 -2.09"]}, {"method": "HSE06, with r²SCAN's change to the finer mesh in its energy", "charge": -3, "stable_for_fermi_levels_eV": [1.34, 1.35], "net_spin_μB": 0, "structure": "One Cu lies on a 4-fold site of Ga, with 1 Si at 2.27 Å and 3 As at 2.37 Å. One Si lies on a 4-fold site of As, with 1 Cu at 2.27 Å and 3 Ga at 2.36 Å. Those two atoms are 2.27 Å apart.", "energy_eV": {"HSE06": 1386.204}, "of_which_Kumagai_Oba_correction_eV": 0.852, "nearest_atoms": ["Cu 0.65 -0.66 0.65", "Si -0.65 0.66 -0.65", "Ga -2.08 -0.56 -2.08", "Ga -2.08 2.08 0.56", "Ga 0.56 2.08 -2.08", "As 2.02 -2.02 -0.71", "As 2.02 0.71 2.02", "As -0.71 -2.02 2.02"]}], "search": {"charges_tried": [-5, -4, -3, -2, -1, 0, 1, 2, 3], "r2SCAN_relaxations_in_the_small_cell": 327, "r2SCAN_relaxations_in_the_main_cell": 20, "HSE06_relaxations": 10}, "host_crystal": {"lattice": "relaxed in r²SCAN", "primitive_cell_Å": ["2.8335 -2.8335 0.0000", "-2.8335 0.0000 -2.8333", "2.8335 2.8335 0.0000"], "atoms_Å": ["Ga 0.0000 0.0000 0.0000", "As 1.4167 -1.4167 -1.4167"], "static_permittivity_in_r2SCAN_xx_yy_zz": [13.6, 13.6, 13.6], "supercells": {"small": {"atoms": 64, "nearest_image_Å": 11.3}, "main": {"atoms": 216, "nearest_image_Å": 17.0, "matrix": [[3, 6, 3], [3, 0, 3], [3, 0, -3]], "k_point": [0.23, -0.23, -0.25]}, "large": {"atoms": 440, "nearest_image_Å": 23.7}}}, "notes_on_the_results": {"notes_with_values_in_HSE06_unless_they_name_another_method": ["In r²SCAN, at some Fermi levels, the atoms of Cu_Ga–Si_As are lower as another defect of charge +1, which isn't counted. There: One Si lies on a 4-fold site of Ga, with 1 Cu at 2.27 Å and 3 As at 2.40 to 2.41 Å. One Cu lies on a 4-fold site of As, with 1 Si at 2.27 Å and 3 Ga at 2.45 to 2.46 Å. Those two atoms are 2.27 Å apart.", "Cu_Ga–Si_As(+1) has a state whose carrier is too diffuse for this cell (35% of it is on the far half of the atoms), which isn't counted. As the cell gives it, it would be stable by up to 0.10 eV, so a level near that band may be missing.", "Cu_Ga–Si_As(0) has a state whose carrier is too diffuse for this cell (31% of it is on the far half of the atoms), which isn't counted. As the cell gives it, it would be stable by up to 0.23 eV, so a level near that band may be missing."]}, "run_times": ["search of many r²SCAN relaxations, four at a time, in the small cell, 13 runs (64 atoms): 625 to 2,184 s each on 16 vCPUs (AMD EPYC).", "r²SCAN relaxation, in the main cell: 72 s on 32 vCPUs (AMD EPYC).", "r²SCAN relaxation, in the main cell, 21 runs: 7 to 13 s each on one H100.", "HSE06 band edges, in the primitive cell (2 atoms): 15 s on 32 vCPUs (AMD EPYC).", "r²SCAN band edges, in the primitive cell, 2 runs (2 atoms): 6 to 25 s each on 32 vCPUs (AMD EPYC).", "HSE06 relaxation, in the main cell, 11 runs: 16 to 124 s each on one H100.", "r²SCAN single point, in the main cell on 2×2×2 k-points: 273 s on 32 vCPUs (AMD EPYC).", "r²SCAN single point, in the main cell on 2×2×2 k-points, 14 runs: 11 to 24 s each on one H100.", "r²SCAN single point, in the main cell, 6 runs: 5 to 9 s each on one H100.", "r²SCAN relaxation, in the large cell, 6 runs: 14 to 43 s each on one H100."]}